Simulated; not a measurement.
{"step": "CH3F* → CH3* + F*", "face": "tetragonal MoSi₂(110)", "about": "Part of a network of reactions for the thermal atomic layer deposition of MoSi2 on itself. The slab was cut from the crystal at rev-vdW-DF2's lattice (a = 3.215, c = 7.867 Å), and is 6.8 Å thick, with its lowest 50% of atoms held and Mo and Si outermost. In rev-vdW-DF2 its surface energy is 8% above that of the lowest face that was tried, (112), at chemical potentials midway between those of the film's equilibria with its two neighbouring solids. In rev-vdW-DF2's tests of this slab with Cl, CO and an adatom, a finer k-mesh than the energies' moved an energy of adsorption by up to 0.005 eV (0.2%), a wider cell (where the site was the same) by 0.007 eV (0.3%), and more held layers by 0.04 eV (2.1%), where the percentages are of those energies' mean size. The film is taken to be this form of the crystal, though it may grow in another, or be amorphous.", "method": "Plane-wave PAW DFT in our DFT code. rev-vdW-DF2 made the structures and vibrations, from starts that learned potentials proposed, and r²SCAN+rVV10, optB88-vdW and RPBE are single points on those structures. optB88-vdW is close kin to rev-vdW-DF2, so their agreement shows little, and RPBE has no dispersion, so it binds large fragments too weakly. A star marks what is adsorbed. Each fragment is alone in its cell on a clean face, where a film that grows is crowded and rough. Energies are electronic, with no zero-point energy unless they say so. The slab is Mo28Si56, with its lowest 42 atoms held, in a cell of 1.25 nm² by 25 Å, with a dipole correction. Its k-mesh is 2×2 shifted for structures and 3×3 for energies, which are extrapolated from a Gaussian smearing of 0.2 eV. Each energy had a search for lower electronic states. rev-vdW-DF2's also tested for a magnet, and the other methods have spin only where it found one. Wavenumbers are with the slab held still, so by the reduced mass the stretch of a bond to one of its atoms is too low, by up to about half where that atom is much the lighter. Reactants and products are each at their lowest found, and apart, from runs that aren't among those timed here. Free molecules and solids were relaxed in rev-vdW-DF2 too, in cells and meshes of their own, and each method has one cutoff for them and the slab. Atoms count as bonded within 1.22 times the sum of their covalent radii plus 0.1 Å, and hollows of different stacking aren't told apart.", "search": "The learned potential PET-MAD began 18 scans and 40 guesses with the bonds half made, and refined the lowest, which it also tried at 24 other places. Another learned potential climbed from 32 copies of the lowest tops. DFT tried 3 of the lowest paths, and a lower one may exist. Moves between sites and conformers are taken to be faster than the step. One calculator jumped between all these structures, which is the likely cause of any warning on its trajectory's energy.", "known_errors": ["Against 15 barriers of small molecules on Ru, Rh, Ir and NiAl, derived from measurements (three are those of functionals that match molecular beams, one of them RPBE), the mean absolute error was 0.41 eV (46% of the mean size) in rev-vdW-DF2, 0.50 (55%) in r²SCAN+rVV10, 0.35 (39%) in optB88-vdW and 0.16 (18%) in RPBE. On average rev-vdW-DF2 put the 7 from the gas 0.56 eV (77%) too low, the 5 splittings on the surface 0.29 eV (31%) too low and the 3 recombinations 0.28 eV (22%) too high. In rev-vdW-DF2, 29 differences between them of over 0.2 eV (0.87 on average) were 58% off, and 86% had the right sign. So rev-vdW-DF2 missed our pass mark (0.2 eV and 25%, with differences under 50% off and 85% right in sign). RPBE met it. Trends between faces are barely tested. No measured case had a halogen, a precursor or a large ligand, or was on Mo or a silicide.", "A random 162 steps were searched again on PET-MAD alone, about three times as hard and from another seed. In rev-vdW-DF2 its top was over 0.1 eV lower (about 14% of a typical barrier) in 24, and that much higher in 11. Only 10 of the lower ones were converged saddles that lead to the products, and those were at most 0.5 eV lower.", "As a test of the program alone, VASP made r²SCAN+rVV10 single points on the same structures for 1099 steps of smaller fragments without spin. Its barriers differed from our DFT code's by a mean 0.004 eV (0.6% of their mean size), and by at most 0.03."], "outcome": "The top is a saddle that was converged on DFT's forces, with a negative curvature along its mode. DFT relaxations from its two sides gave the structures before and after it. Those could stop at 0.05 eV/Å, so either may be a shelf and no true minimum.", "top_above_the_reactants_eV": {"rev-vdW-DF2": 0.89, "r²SCAN+rVV10": 0.93, "optB88-vdW": 0.83, "RPBE": 0.87, "range": "0.10 eV, 11% of their mean size (0.10 eV without RPBE)"}, "top_above_the_free_molecule_eV": {"rev-vdW-DF2": 0.47, "r²SCAN+rVV10": 0.42, "optB88-vdW": 0.37, "RPBE": 0.91, "range": "0.54 eV, 100% of their mean size (0.10 eV without RPBE)", "signs": "agree"}, "reaction_energy_eV": {"rev-vdW-DF2": -1.35, "r²SCAN+rVV10": -1.35, "optB88-vdW": -1.36, "RPBE": -1.16, "range": "0.20 eV, 15% of their mean size (0.01 eV without RPBE)", "signs": "agree"}, "rates": {"about": "By transition-state theory, at kT/h over the highest in free energy of the top and the two sides, with no tunnelling, diffusion or count of equivalent paths. Where two fragments meet, a constant is per site, and is to be multiplied by both coverages. The adsorbate's atoms vibrate harmonically on a rigid slab, with imaginary modes and those under 50 cm⁻¹ raised to that, which understates the entropy of what is loosely bound.", "°C": [200, 300, 400], "forward": {"rev-vdW-DF2_zero_point_change_to_the_top_eV": -0.14, "rev-vdW-DF2_prefactor_over_the_top_at_300_°C_per_s": "1.3e+13", "log10_rate_constant_per_s": {"rev-vdW-DF2": [5.0, 6.5, 7.6], "r²SCAN+rVV10": [4.5, 6.1, 7.3], "optB88-vdW": [5.6, 7.0, 8.0], "RPBE": [5.2, 6.6, 7.7], "range": [1.1, 0.9, 0.7], "range_without_RPBE": [1.1, 0.9, 0.7]}}, "backward": {"rev-vdW-DF2_zero_point_change_to_the_top_eV": -0.05, "rev-vdW-DF2_prefactor_over_the_top_at_300_°C_per_s": "3.3e+14", "log10_rate_constant_per_s": {"rev-vdW-DF2": [-8.9, -4.7, -1.7], "r²SCAN+rVV10": [-9.4, -5.1, -2.1], "optB88-vdW": [-8.4, -4.3, -1.4], "RPBE": [-6.7, -2.9, -0.2], "range": [2.7, 2.2, 1.9], "range_without_RPBE": [1.0, 0.8, 0.7]}}, "from_the_gas": {"about": "Of an ideal gas that is trapped at every collision, and then either leaves or takes this step, on 15 sites a nm².", "collisions_per_site_and_s_at_10_Pa": [14000.0, 13000.0, 12000.0], "log10_chance_per_collision": {"rev-vdW-DF2": [-6.1, -5.2, -4.5], "r²SCAN+rVV10": [-5.5, -4.7, -4.1], "optB88-vdW": [-5.0, -4.3, -3.7], "RPBE": [-10.8, -9.1, -7.8], "range": [5.8, 4.8, 4.1], "range_without_RPBE": [1.1, 0.9, 0.8]}}}, "in_rev-vdW-DF2": {"apart": {"CH3F*": "F to 1 Mo", "CH3*": "C to 1 Mo and 1 Si; H to 1 Mo", "F*": "F to 1 Mo"}, "along_the_path": {"before": {"eV_against_the_top_on_the_structures_mesh": -0.89, "parting_C1–F5_Å": 1.43, "bonded": "F to 1 Mo"}, "top": {"eV_against_the_top_on_the_structures_mesh": 0.0, "parting_C1–F5_Å": 2.01, "bonded": "F to 1 Mo"}, "after": {"eV_against_the_top_on_the_structures_mesh": -2.08, "parting_C1–F5_Å": 3.02, "bonded": "C to 1 Si; F to 1 Mo"}}, "at_the_top": {"bonds_to_the_slab_Å": {"F5–Mo(s)": [2.05]}, "own_bonds_Å": {"C1–H2": 1.09, "C1–H3": 1.08, "C1–H4": 1.09}, "bader_charge_e": -0.39, "bader_charges_e": {"C1": 0.06, "H2": 0.06, "H3": 0.07, "H4": 0.06, "F5": -0.64}, "work_function_eV": {"clean": 4.45, "with_it": 4.26}, "d_band_centre_of_the_bonded_atoms_when_clean_eV": -0.11, "moment_of_the_cell_μB": 0.55, "largest_move_of_a_slab_atom_Å": 0.12, "wavenumbers_cm-1": "377i 45 68 76 113 142 323 559 570 880 1364 1367 3027 3196 3213", "structure_Å": "C1 0.00 0.00 3.49; H2 -0.67 -0.79 3.17; H3 0.70 -0.19 4.30; H4 -0.25 1.03 3.23; F5 1.39 -0.25 2.06; Mo(s) 1.33 -0.24 0.02"}}, "notes": ["No barrier was sought between the gas and its adsorbed state."], "run_times": ["a search for a fragment's poses with the learned potential PET-MAD (89 atoms): 202 s on 16 vCPUs (Intel Xeon).", "a search for a step's saddles with the learned potential PET-MAD (89 atoms): 1,401 s on 16 vCPUs (AMD EPYC).", "rev-vdW-DF2 search for a saddle and its ends in our DFT code, with the learned potential PET-MAD choosing the steps, 3 runs (89 atoms): 728 to 1,807 s each on 16 vCPUs (AMD EPYC, Intel Xeon).", "rev-vdW-DF2 relaxation of a slab in our DFT code (84 atoms): 23 s on 16 vCPUs (AMD EPYC).", "rev-vdW-DF2 single point on a slab in our DFT code, with a search for lower electronic states, 4 runs (84 to 89 atoms): 23 to 702 s each on 16 vCPUs (AMD EPYC, Intel Xeon).", "r²SCAN+rVV10 single point on a slab in our DFT code, with a search for lower electronic states, 3 runs (84 to 89 atoms): 89 to 619 s each on 16 vCPUs (AMD EPYC, Intel Xeon).", "optB88-vdW single point on a slab in our DFT code, with a search for lower electronic states, 3 runs (84 to 89 atoms): 34 to 394 s each on 16 vCPUs (AMD EPYC, Intel Xeon).", "RPBE single point on a slab in our DFT code, with a search for lower electronic states, 3 runs (84 to 89 atoms): 37 to 525 s each on 16 vCPUs (AMD EPYC, Intel Xeon).", "searches for saddles and their ends with a learned potential, and not DFT (89 atoms): 38 s on one shared H100.", "rev-vdW-DF2 force constants of an adsorbate by finite differences in our DFT code, 2 runs (89 atoms): 713 to 1,477 s each on 16 vCPUs (Intel Xeon)."]}